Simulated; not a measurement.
{"material": "Pm-3m ZrRu(110) on Fm-3m HoTe(100)", "family": "joints between two conductors", "design": {"substrate": "HoTe", "film": "ZrRu", "fit": 1}, "method": "One abrupt interface between two stoichiometric slabs in vacuum, at 0 K, with the film strained to the substrate. Indices are on the axes of each space group's standard setting. Each crystal was relaxed beforehand in r²SCAN+rVV10 in VASP. The learned potential PET-MAD ranked its faces and endings, and with D3 chose the arrangement, and but for magnetic metals and some other magnets set the film's thinning and inner displacements and each slab's far face, which DFT holds as they are. r²SCAN+rVV10 in our DFT code (PAW, 480 eV, dipole correction) relaxed up to 6 Å on each side of the interface, and the same atoms of each slab alone, for up to three pairs of endings. The values are those of the pair with the highest work of separation less the cost of its two cuts, which is the potential's less what the bare slabs gain in DFT.", "check_against_measurements": {"summary": "The works were compared with published values for 30 pairs. The 6 pairs of solid elements, whose values rest on estimated surface energies, were 0.27 J/m² off (root mean square), but the 24 of a metal on a carbide, nitride or boride, mostly measured as liquid drops and then raised by 28% (the median by which the solid metals' calculated surface energies exceed their liquids' measured surface tensions), were 1.3 J/m² too high on average, and their differences hardly beat predicting none (1.15 against 1.26 J/m²). The work functions of 41 faces, nearly all of elements, were 0.31 eV off, and 0.11 eV too low on average. Works between other compounds, and the distance, are unchecked. About a fifth of the library was added after this comparison: most of its magnets, ordered alloys and semimetals, every crystal of over 24 atoms, and those with Pr, Nd or a noble gas.", "properties": {"work of separation": {"bar": "missed, with an error in a change of 1.18 J/m², against a bar of 0.45 and 1.44 for predicting no change", "least_change_taken_as_resolved": "1.45 J/m²"}, "contact potential": {"bar": "missed, with an error in a change of 0.41 eV, against a bar of 0.30 and 0.82 for predicting no change", "least_change_taken_as_resolved": "0.45 eV"}}}, "known_limit": "Where our DFT code holds a lanthanide's 4f shell in the core, it uses pslibrary's PAW files with an added f projector. That projector was set by agreement with VASP, so a repeat in VASP isn't wholly independent.", "warnings": ["The 4f electrons of Ho are held in the core, as for a trivalent atom, by pslibrary's PAW files with an added f projector that was set by agreement with VASP.", "Nothing tests how far the two crystals would react in time, or whether this interface could be grown. Other faces, endings or oxygen contents can give very different values."], "caution": "Some of these results are doubtful; see the notes after them.", "substrate": {"formula": "HoTe", "space_group": "Fm-3m", "lattice_lengths_A": [6.089, 6.089, 6.089], "face": "(100)", "cells_in_the_ending": 1, "outer_planes_before_relaxing": "HoTe, HoTe at 3.0 Å", "on_the_relaxed_bare_face": "each element's outermost atom lies at a depth of 0.0 Å for Te and 0.7 Å for Ho", "bare_work_function_eV": 3.3}, "film": {"formula": "ZrRu", "space_group": "Pm-3m", "lattice_lengths_A": [3.254, 3.254, 3.254], "face": "(110)", "cells_in_the_ending": 1, "outer_planes_before_relaxing": "ZrRu, ZrRu at 2.3 Å", "on_the_relaxed_bare_face": "each element's outermost atom lies at a depth of 0.0 Å for Zr and 0.2 Å for Ru", "note": "The lattice lengths are the unstrained crystal's, and the bare levels the strained film's.", "bare_work_function_eV": 4.25}, "fit": "6 cells of ZrRu(110) on 5 of HoTe(100), with [001] along [01-3], in 92.7 Å² and 100 atoms; the film is strained by +4.6% and −1.4% in the plane and −2.2% along its normal", "values": {"work_of_separation_J_per_m2": 2.01, "shortest_distance_across_A": 2.63, "contact_potential_eV": 0.95}, "standard_errors": {}, "definitions": {"work_of_separation_J_per_m2": "The energy to part the interface into two relaxed slabs, with the film still strained.", "shortest_distance_across_A": "The shortest distance between an atom of the substrate and one of the film.", "contact_potential_eV": "The film's work function less the substrate's, on the bare faces that join."}, "search": ["the learned potential PET-MAD, with D3's dispersion, relaxed 32 placings, and has a work of separation of 2.02 J/m² for this one", "HoTe ends, before relaxing and in one cell of its face, in HoTe, HoTe at 3.0 Å", "ZrRu ends, before relaxing and in one cell of its face, in ZrRu, ZrRu at 2.3 Å", "the potential has no spin, and was given Y in place of Ho"], "other_endings": [], "bonding": "shortest distance across 2.63 Å (Ru–Ho, the film's atom first); contacts within 1.17 times their covalent radii and 0.7 Å of both atoms' shortest: Ru–Ho 7.6 per nm² at 2.63–3.41 Å, Ru–Te 4.3 per nm² at 2.76–2.83 Å, Zr–Te 9.7 per nm² at 2.92–3.62 Å, Zr–Ho 6.5 per nm² at 3.16–3.53 Å", "structure": {"cell_A": [[4.305, 8.611, 0.0], [-8.611, 4.305, 0.0], [0.0, 0.0, 34.56]], "symbols": "Ho Te Ho Te Ho Te Ho Te Ho Te Ho Te Ho Te Ho Te Ho Te Ho Te Ho Te Ho Te Ho Te Ho Te Ho Te Ho Te Ho Te Ho Te Ho Te Ho Te Zr Ru Zr Ru Zr Ru Zr Ru Zr Ru Zr Ru Zr Ru Zr Ru Zr Ru Zr Ru Zr Ru Zr Ru Zr Ru Zr Ru Zr Ru Zr Ru Zr Ru Zr Ru Zr Ru Zr Ru Zr Ru Zr Ru Zr Ru Zr Ru Zr Ru Zr Ru Zr Ru Zr Ru Zr Ru Zr Ru", "substrate_atoms": 40, "positions_from_the_learned_potential_A": [[-2.14, 6.43, 7.3], [-4.3, 4.27, 6.61], [-4.3, 4.27, 9.72], [-2.14, 6.42, 10.26], [-2.14, 6.44, 13.61], [-4.33, 4.33, 13.06], [-4.06, 4.29, 16.21], [-2.14, 6.45, 16.68], [-2.14, 10.73, 7.3], [-4.3, 8.58, 6.61], [-4.3, 8.57, 9.72], [-2.14, 10.73, 10.26], [-2.15, 10.7, 13.28], [-4.29, 8.54, 12.95], [-4.17, 8.81, 16.0], [-2.03, 10.95, 16.22], [-6.45, 6.43, 7.3], [-4.3, 12.88, 6.61], [-4.3, 12.88, 9.72], [-6.45, 6.42, 10.26], [-6.49, 6.5, 13.44], [-4.3, 12.9, 13.13], [-4.29, 12.9, 16.49], [-6.25, 6.52, 16.49], [2.16, 6.43, 7.3], [0.01, 4.27, 6.61], [0.01, 4.27, 9.72], [2.16, 6.42, 10.26], [2.19, 6.38, 13.44], [-0.0, 4.34, 12.95], [-0.11, 4.08, 16.0], [1.98, 6.37, 16.48], [-2.14, 2.12, 7.3], [0.01, 8.58, 6.61], [0.01, 8.57, 9.72], [-2.14, 2.12, 10.26], [-2.14, 2.19, 13.29], [0.04, 8.55, 13.05], [-0.22, 8.59, 16.2], [-2.25, 1.93, 16.25], [1.46, 8.25, 27.95], [-5.71, 10.04, 27.73], [-5.0, 11.48, 25.71], [0.74, 6.81, 25.7], [1.46, 8.24, 23.42], [-5.72, 10.04, 23.42], [-5.0, 11.45, 21.2], [0.75, 6.83, 21.12], [1.57, 8.31, 18.93], [-5.61, 10.01, 18.95], [-2.85, 10.4, 27.95], [-1.41, 7.88, 27.73], [-0.69, 9.32, 25.71], [-3.56, 8.96, 25.7], [-2.85, 10.4, 23.42], [-1.41, 7.88, 23.42], [-0.68, 9.33, 21.12], [-3.57, 8.92, 21.15], [-2.89, 10.33, 18.93], [-1.43, 7.88, 18.94], [0.02, 5.38, 27.95], [-7.15, 7.17, 27.73], [-6.43, 8.61, 25.71], [-0.69, 3.94, 25.7], [0.02, 5.37, 23.42], [-7.15, 7.17, 23.42], [-6.43, 8.6, 21.13], [-0.69, 3.97, 21.15], [0.07, 5.48, 18.88], [1.36, 2.89, 18.96], [-4.28, 7.53, 27.95], [-2.84, 5.01, 27.73], [-2.13, 6.45, 25.71], [-5.0, 6.09, 25.7], [-4.28, 7.53, 23.42], [-2.85, 5.01, 23.42], [-2.13, 6.45, 21.18], [-5.01, 6.07, 21.12], [-4.33, 7.42, 18.89], [-2.82, 5.02, 18.95], [-1.41, 2.51, 27.95], [-8.58, 4.3, 27.73], [-7.87, 5.74, 25.71], [-2.13, 1.07, 25.7], [-1.41, 2.5, 23.42], [-8.59, 4.3, 23.42], [-7.87, 5.76, 21.2], [-2.14, 1.09, 21.16], [-1.36, 2.58, 18.94], [-8.59, 4.29, 19.13], [-5.72, 4.66, 27.95], [-4.28, 2.14, 27.73], [-3.56, 3.58, 25.71], [-6.44, 3.22, 25.7], [-5.72, 4.66, 23.42], [-4.28, 2.14, 23.42], [-3.58, 3.57, 21.13], [-2.13, 11.81, 21.16], [-5.83, 4.6, 18.94], [-4.27, 2.14, 18.87]], "relaxed_positions_A": [[-2.14, 6.43, 7.3], [-4.3, 4.27, 6.61], [-4.3, 4.27, 9.72], [-2.14, 6.42, 10.26], [-2.14, 6.43, 13.57], [-4.31, 4.3, 13.07], [-4.05, 4.2, 16.27], [-2.15, 6.44, 16.61], [-2.14, 10.73, 7.3], [-4.3, 8.58, 6.61], [-4.3, 8.57, 9.72], [-2.14, 10.73, 10.26], [-2.16, 10.69, 13.22], [-4.3, 8.54, 12.96], [-4.19, 8.79, 16.01], [-2.1, 10.94, 16.1], [-6.45, 6.43, 7.3], [-4.3, 12.88, 6.61], [-4.3, 12.88, 9.72], [-6.45, 6.42, 10.26], [-6.45, 6.46, 13.42], [-4.3, 12.89, 13.08], [-4.29, 12.89, 16.45], [-6.25, 6.5, 16.46], [2.16, 6.43, 7.3], [0.01, 4.27, 6.61], [0.01, 4.27, 9.72], [2.16, 6.42, 10.26], [2.17, 6.4, 13.42], [0.01, 4.31, 12.96], [-0.11, 4.08, 16.01], [1.96, 6.37, 16.46], [-2.14, 2.12, 7.3], [0.01, 8.58, 6.61], [0.01, 8.57, 9.72], [-2.14, 2.12, 10.26], [-2.13, 2.17, 13.23], [0.03, 8.56, 13.07], [-0.24, 8.66, 16.27], [-2.19, 1.92, 16.12], [1.46, 8.25, 27.92], [-5.71, 10.03, 27.71], [-5.0, 11.47, 25.68], [0.74, 6.8, 25.67], [1.46, 8.24, 23.39], [-5.72, 10.03, 23.39], [-4.99, 11.44, 21.17], [0.75, 6.81, 21.13], [1.58, 8.3, 18.93], [-5.52, 9.96, 18.88], [-2.85, 10.4, 27.92], [-1.41, 7.88, 27.71], [-0.69, 9.32, 25.68], [-3.56, 8.95, 25.67], [-2.85, 10.39, 23.39], [-1.41, 7.88, 23.39], [-0.68, 9.32, 21.14], [-3.57, 8.93, 21.13], [-2.83, 10.35, 18.87], [-1.41, 7.88, 18.93], [0.03, 5.38, 27.92], [-7.15, 7.16, 27.71], [-6.43, 8.6, 25.68], [-0.69, 3.93, 25.67], [0.02, 5.37, 23.39], [-7.15, 7.16, 23.39], [-6.43, 8.6, 21.09], [-0.69, 3.96, 21.13], [0.03, 5.46, 18.86], [1.27, 2.93, 18.88], [-4.28, 7.53, 27.92], [-2.84, 5.01, 27.71], [-2.13, 6.45, 25.68], [-5.0, 6.08, 25.67], [-4.28, 7.52, 23.39], [-2.85, 5.01, 23.39], [-2.13, 6.44, 21.15], [-5.01, 6.08, 21.13], [-4.29, 7.43, 18.86], [-2.84, 5.0, 18.93], [-1.41, 2.51, 27.92], [-8.58, 4.29, 27.71], [-7.87, 5.73, 25.68], [-2.13, 1.06, 25.67], [-1.41, 2.5, 23.39], [-8.59, 4.29, 23.39], [-7.88, 5.75, 21.17], [-2.13, 1.07, 21.15], [-1.42, 2.54, 18.88], [-8.59, 4.29, 19.07], [-5.72, 4.66, 27.92], [-4.28, 2.14, 27.71], [-3.56, 3.58, 25.68], [-6.43, 3.21, 25.67], [-5.72, 4.65, 23.39], [-4.28, 2.14, 23.39], [-3.57, 3.56, 21.14], [-2.13, 11.81, 21.15], [-5.84, 4.59, 18.94], [-4.28, 2.14, 18.95]], "largest_force_eV_per_A": 0.067}, "notes_on_the_results": {"warnings": ["In the joined cell, through much of the slab of HoTe, some distances between neighbours have changed by about 0.3 Å beyond any strain, so it may no longer have the structure that is named."]}, "run_times": ["structure search with the learned potential PET-MAD and D3 (100 atoms): 107 s on 16 vCPUs (AMD EPYC).", "r²SCAN+rVV10 relaxation of a slab in our DFT code, 3 runs (40 to 100 atoms): 55 to 573 s each on 16 vCPUs (Intel Xeon).", "r²SCAN+rVV10 single point of a slab in our DFT code, 3 runs (40 to 100 atoms): 108 to 945 s each on 16 vCPUs (Intel Xeon)."]}